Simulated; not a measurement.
{"material": "amorphous SiO₂/largely crystalline HfO₂ with an oxide layer of Tl", "family": "dipole layers between amorphous silica and largely crystalline hafnia", "design": {"dopant": "Tl", "codopant": null, "share": 50}, "added_cations_1e14_per_cm2": {"Tl": 7.26}, "method": "Learned potentials made this structure. NEP89 quenched the two films, and PET-MAD relaxed them, and then, with every mass set to 25 u, melted the middle of the stack at 5000 K, held it at 3200 K for 4.5 ps, cooled it to 1400 K in 9 ps and then to 100 K, and relaxed it. r²SCAN at 500 eV (PAW, Γ point, dipole correction) then relaxed it for up to 12 steps, towards 0.12 eV/Å. Atoms tagged 0 stayed where the potentials put them, and those tagged 2 moved as one body. The undoped stacks' and crystalline oxides' values were calculated beforehand in the DFT code, with the same PAW files. A threshold shift is the vacuum step of a blank, which is the same stack with a layer of HfO₂, less this stack's.", "check_against_measurements": "This method missed its check: for six elements, differences between mean shifts were 0.32 V off, where 0.25 was allowed and predicting no change gives 0.44. That supports a large change's direction, and not its size. The other quantities are unchecked. No measured shift was compared for Tl.", "limits": "There is no silicon channel, gate metal or fixed charge, and the layer was put at the interface by hand. The potentials have no explicit long-range electrostatics. PET-MAD's energies favour large dipoles more than r²SCAN's do, so it probably exaggerates differences between layers. The slab's free faces can set its gap. The melt's height is fixed by an assumed volume for each oxide, which the added thickness mostly repeats.", "note": "This is one small glass. Its step scatters from glass to glass by 0.6 to 1.2 V, depending on the layer, so only the mean of many is a prediction. A state's shares are as the DFT code divides it among the atoms, and another division would give other shares.", "zero_of_the_shifts": "The blank only adds HfO₂ to HfO₂, which should shift nothing, yet its vacuum step lies 0.26 ± 0.05 V from that of the stack with no layer, for an unknown cause. So the zero of these shifts is unsure by about that much, and those from the blank were mostly more negative than the measured ones.", "threshold_shift_of_all_cells_V": {"mean": -1.111, "standard_error": 0.082, "cells": 122, "mean_from_the_stack_with_no_layer": -0.859}, "r2SCAN": {"vacuum_step_hafnia_less_silica_eV": -0.743, "slab_gap_eV": 3.087, "highest_filled_state_shares": {"O": 0.62, "Si": 0.01, "Hf": 0.02, "Tl": 0.35}, "lowest_empty_state_shares": {"O": 0.3, "Si": 0.0, "Hf": 0.13, "Tl": 0.57}, "threshold_shift_V": -0.233, "largest_force_left_eV_per_angstrom": 0.156, "dopants": {"Tl": {"effective_coordination_number": 2.78, "oxygen_bond_angstrom": 2.497, "share_of_its_oxygens_on_Si": 0.25, "share_of_its_oxygens_on_Hf": 0.75}}, "Si_O_Si_bridges": 47, "oxygens_on_one_Si": 2, "O_O_bonds": 0}, "structure_from_the_learned_potentials": {"cell_angstrom": [10.5, 10.5, 29.0], "elements": "O O O O O O Si O Si Si Si O O O O O Si Si Si O O O O O O Si Si Si O O O Si O O O O Si O O O O Si O O O O Si Si O O Si Si O O Si O O O O O Si Si Si Si O O O Si O O O Si O O Hf O O Hf O Hf O O O Hf O Hf O O O O Hf O Hf Hf Hf Hf O O O O O O Hf O O O Hf O Hf O O O O Hf O O Hf Hf O O O Hf O O Hf O Hf O O O Hf Hf O O O Hf Hf O O O O Hf O O O Tl Tl Tl Tl O O Tl Tl Tl Tl O", "tags": "101110011011010001010010011000100001011110010000100011110011111001010101211122122221221112212111211211222111121122221212211221122111221221112221111111111111", "positions_angstrom": [[7.705, 2.634, 9.653], [5.072, 6.774, 6.378], [5.887, 5.779, 9.586], [7.958, 4.462, 11.577], [1.066, 8.191, 11.884], [7.881, 7.636, 6.041], [1.552, 8.604, 6.384], [5.921, 8.202, 10.87], [4.342, 5.292, 9.626], [4.148, 9.952, 6.216], [8.329, 0.248, 11.526], [1.067, 6.526, 9.864], [2.979, 3.093, 6.285], [3.64, 1.984, 12.269], [3.766, 5.393, 8.108], [9.77, 1.144, 8.473], [4.413, 2.364, 6.517], [5.864, 9.048, 12.282], [8.202, 1.289, 8.877], [4.205, 3.767, 10.205], [1.189, 4.68, 7.867], [5.832, 3.13, 6.209], [1.868, 0.125, 12.057], [2.469, 7.542, 7.248], [9.342, 5.638, 5.32], [0.888, 6.638, 11.488], [3.43, 0.461, 11.746], [9.357, 4.074, 5.767], [6.7, 7.83, 8.233], [0.802, 9.751, 7.247], [9.9, 6.157, 11.931], [0.252, 5.694, 8.728], [4.373, 0.968, 5.669], [9.897, 6.681, 7.728], [2.63, 5.498, 5.785], [8.072, 6.875, 10.302], [3.447, 0.871, 8.67], [8.491, 1.824, 11.937], [0.671, 9.849, 9.827], [6.049, 2.753, 11.799], [1.857, 5.721, 12.391], [7.42, 2.819, 6.489], [1.883, 1.278, 8.487], [4.196, 4.473, 12.71], [0.444, 3.66, 5.679], [4.423, 2.023, 8.105], [1.805, 4.212, 6.41], [0.62, 0.262, 8.486], [7.01, 10.219, 12.218], [3.784, 10.035, 7.809], [9.432, 7.019, 6.188], [6.34, 7.835, 6.655], [4.431, 9.878, 12.391], [9.675, 4.864, 9.63], [6.599, 7.233, 9.745], [3.701, 6.252, 10.762], [8.34, 2.939, 5.081], [7.462, 1.465, 7.422], [6.187, 8.436, 13.704], [3.769, 0.496, 10.181], [4.51, 3.24, 11.724], [8.857, 5.574, 10.838], [3.498, 5.933, 12.372], [3.541, 6.37, 6.833], [8.438, 3.956, 7.165], [8.0, 0.068, 9.918], [2.795, 9.296, 5.511], [7.543, 2.946, 11.232], [5.598, 9.187, 6.091], [9.716, 10.049, 11.99], [0.24, 7.899, 5.644], [0.7, 9.686, 11.427], [7.816, 3.069, 21.901], [3.978, 6.992, 13.412], [2.415, 6.556, 19.779], [8.96, 6.484, 18.258], [7.815, 10.07, 21.902], [3.977, 1.315, 22.398], [5.183, 4.948, 16.436], [1.312, 6.564, 23.494], [7.86, 1.317, 23.858], [10.344, 6.566, 22.1], [10.343, 3.066, 22.102], [7.596, 3.041, 19.724], [2.607, 4.815, 23.87], [1.312, 3.064, 23.494], [5.099, 8.115, 16.454], [3.637, 10.17, 18.258], [8.968, 3.148, 18.264], [7.859, 4.817, 23.857], [6.566, 3.064, 23.488], [3.708, 8.381, 20.225], [9.229, 4.815, 22.386], [2.314, 3.077, 19.796], [4.877, 4.624, 18.326], [7.604, 10.082, 19.726], [0.166, 1.315, 23.914], [1.189, 1.352, 19.915], [0.95, 10.028, 18.232], [5.42, 1.314, 23.919], [10.457, 1.258, 16.38], [8.931, 1.325, 20.159], [1.312, 10.064, 23.494], [0.165, 4.816, 23.916], [2.566, 6.568, 21.912], [6.164, 10.215, 18.213], [10.287, 4.821, 18.718], [8.956, 4.789, 20.292], [4.978, 1.302, 18.734], [10.342, 10.064, 22.103], [10.274, 8.387, 16.376], [3.695, 1.32, 20.299], [5.09, 10.065, 22.106], [6.566, 6.564, 23.487], [2.607, 1.318, 23.871], [5.419, 8.314, 23.919], [4.869, 8.493, 18.363], [9.23, 1.315, 22.386], [8.933, 10.084, 18.235], [2.564, 3.069, 21.911], [7.817, 6.568, 21.901], [7.726, 6.574, 19.826], [6.194, 2.87, 18.153], [2.607, 8.317, 23.868], [3.979, 8.314, 22.397], [8.965, 8.343, 20.209], [10.276, 8.298, 18.419], [5.419, 4.814, 23.919], [7.858, 8.316, 23.856], [1.181, 4.821, 20.154], [2.274, 10.045, 19.8], [10.264, 1.34, 18.379], [0.165, 8.313, 23.916], [5.09, 3.064, 22.106], [3.954, 6.553, 18.412], [6.566, 10.063, 23.488], [9.23, 8.314, 22.386], [1.212, 8.253, 19.949], [6.43, 1.324, 20.142], [6.51, 4.983, 19.509], [5.091, 6.564, 22.105], [3.977, 4.814, 22.398], [2.564, 10.071, 21.912], [3.706, 4.734, 20.213], [6.493, 8.118, 19.531], [1.508, 2.932, 15.653], [8.661, 10.208, 15.651], [10.38, 6.334, 15.361], [5.25, 10.148, 15.185], [3.658, 2.938, 18.242], [1.002, 6.444, 18.191], [6.767, 3.334, 15.631], [3.291, 6.511, 15.622], [1.644, 9.877, 15.814], [6.778, 6.781, 15.219], [0.973, 3.224, 18.154]]}, "structure_after_r2SCAN": {"cell_angstrom": [10.5, 10.5, 29.0], "elements": "O O O O O O Si O Si Si Si O O O O O Si Si Si O O O O O O Si Si Si O O O Si O O O O Si O O O O Si O O O O Si Si O O Si Si O O Si O O O O O Si Si Si Si O O O Si O O O Si O O Hf O O Hf O Hf O O O Hf O Hf O O O O Hf O Hf Hf Hf Hf O O O O O O Hf O O O Hf O Hf O O O O Hf O O Hf Hf O O O Hf O O Hf O Hf O O O Hf Hf O O O Hf Hf O O O O Hf O O O Tl Tl Tl Tl O O Tl Tl Tl Tl O", "tags": "101110011011010001010010011000100001011110010000100011110011111001010101211122122221221112212111211211222111121122221212211221122111221221112221111111111111", "positions_angstrom": [[7.734, 2.637, 9.655], [5.072, 6.774, 6.378], [5.869, 5.766, 9.581], [7.974, 4.43, 11.585], [1.092, 8.159, 11.87], [7.881, 7.636, 6.041], [1.552, 8.604, 6.384], [5.902, 8.254, 10.75], [4.319, 5.308, 9.644], [4.148, 9.952, 6.216], [8.343, 0.2, 11.556], [1.058, 6.548, 9.838], [2.979, 3.093, 6.285], [3.647, 1.965, 12.262], [3.766, 5.393, 8.108], [9.77, 1.144, 8.473], [4.413, 2.364, 6.517], [5.897, 8.948, 12.242], [8.202, 1.289, 8.877], [4.143, 3.78, 10.2], [1.189, 4.68, 7.867], [5.832, 3.13, 6.209], [1.934, 0.067, 12.048], [2.469, 7.542, 7.248], [9.342, 5.638, 5.32], [0.85, 6.621, 11.46], [3.482, 0.439, 11.738], [9.357, 4.074, 5.767], [6.7, 7.83, 8.233], [0.802, 9.751, 7.247], [9.863, 6.178, 11.916], [0.252, 5.694, 8.728], [4.373, 0.968, 5.669], [9.897, 6.681, 7.728], [2.63, 5.498, 5.785], [8.051, 6.845, 10.287], [3.447, 0.871, 8.67], [8.427, 1.78, 11.976], [0.705, 9.835, 9.814], [6.024, 2.751, 11.741], [1.786, 5.593, 12.264], [7.42, 2.819, 6.489], [1.883, 1.278, 8.487], [4.186, 4.46, 12.696], [0.444, 3.66, 5.679], [4.423, 2.023, 8.105], [1.805, 4.212, 6.41], [0.62, 0.262, 8.486], [7.132, 10.021, 12.315], [3.784, 10.035, 7.809], [9.432, 7.019, 6.188], [6.34, 7.835, 6.655], [4.518, 9.871, 12.348], [9.683, 4.856, 9.628], [6.59, 7.218, 9.725], [3.724, 6.277, 10.814], [8.34, 2.939, 5.081], [7.462, 1.465, 7.422], [6.055, 8.025, 13.494], [3.798, 0.503, 10.17], [4.487, 3.226, 11.702], [8.843, 5.555, 10.83], [3.393, 5.871, 12.385], [3.541, 6.37, 6.833], [8.438, 3.956, 7.165], [7.985, 0.083, 9.944], [2.795, 9.296, 5.511], [7.538, 2.922, 11.236], [5.598, 9.187, 6.091], [9.777, 10.068, 11.965], [0.24, 7.899, 5.644], [0.746, 9.664, 11.414], [6.777, 1.888, 21.835], [3.671, 6.8, 13.619], [1.383, 5.385, 19.703], [7.933, 5.299, 18.187], [6.776, 8.889, 21.835], [2.938, 0.134, 22.332], [4.234, 3.81, 16.405], [0.273, 5.383, 23.427], [6.82, 0.136, 23.792], [9.305, 5.385, 22.033], [9.304, 1.885, 22.035], [6.572, 1.866, 19.667], [1.568, 3.634, 23.803], [0.273, 1.883, 23.428], [4.163, 6.94, 16.401], [2.628, 8.986, 18.186], [7.936, 1.981, 18.203], [6.82, 3.636, 23.79], [5.527, 1.883, 23.422], [2.681, 7.19, 20.151], [8.19, 3.634, 22.319], [1.292, 1.896, 19.732], [3.859, 3.438, 18.276], [6.569, 8.899, 19.678], [-0.873, 0.134, 23.848], [0.169, 0.166, 19.854], [-0.067, 8.856, 18.149], [4.381, 0.133, 23.853], [9.387, 0.129, 16.334], [7.902, 0.163, 20.098], [0.273, 8.883, 23.428], [-0.874, 3.635, 23.849], [1.527, 5.387, 21.846], [5.158, 9.043, 18.158], [9.27, 3.644, 18.662], [7.932, 3.615, 20.226], [3.964, 0.124, 18.674], [9.303, 8.883, 22.036], [9.172, 7.214, 16.316], [2.67, 0.139, 20.23], [4.051, 8.884, 22.04], [5.527, 5.382, 23.421], [1.568, 0.137, 23.804], [4.38, 7.132, 23.853], [3.869, 7.325, 18.288], [8.19, 0.134, 22.32], [7.919, 8.906, 18.217], [1.525, 1.888, 21.844], [6.778, 5.388, 21.834], [6.704, 5.395, 19.762], [5.179, 1.696, 18.1], [1.568, 7.136, 23.801], [2.94, 7.133, 22.33], [7.94, 7.151, 20.147], [9.234, 7.138, 18.358], [4.38, 3.633, 23.852], [6.819, 7.135, 23.789], [0.156, 3.652, 20.094], [1.261, 8.864, 19.72], [9.239, 0.16, 18.339], [-0.874, 7.132, 23.85], [4.051, 1.884, 22.04], [2.9, 5.376, 18.309], [5.527, 8.882, 23.422], [8.191, 7.134, 22.319], [0.182, 7.078, 19.87], [5.398, 0.147, 20.092], [5.485, 3.812, 19.449], [4.052, 5.383, 22.038], [2.938, 3.633, 22.331], [1.525, 8.89, 21.845], [2.681, 3.564, 20.14], [5.47, 6.937, 19.473], [0.505, 1.73, 15.638], [7.331, 9.237, 15.703], [9.305, 5.148, 15.445], [3.823, 8.882, 14.961], [2.638, 1.76, 18.177], [-0.016, 5.263, 18.104], [6.04, 2.453, 15.735], [2.458, 5.307, 15.623], [0.374, 8.766, 15.66], [5.839, 5.992, 14.784], [-0.049, 2.043, 18.11]]}, "run_times": ["melt and quench of 2 cells with the learned potential PET-MAD, 64 runs (156 atoms): 1,839 to 5,260 s each on 4 vCPUs (AMD EPYC, Intel Xeon).", "r²SCAN relaxation, 122 runs (156 atoms): 89 to 1,435 s each on 16 vCPUs (AMD EPYC, Intel Xeon).", "HSE06 single point, 4 runs (156 atoms): 441 to 870 s each on 16 vCPUs (AMD EPYC, Intel Xeon)."]}